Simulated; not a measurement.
{"formula": "Zr6ZnAs2", "space_group": "P-62m", "property": "optical response and colour of a metal", "method": {"name": "r²SCAN", "program": "dft", "known_error": "In our tests on 21 metals, its reflectance near 633 nm missed the measured one by 4 percentage points in the median, but by 19 to 28 in copper, TiN and AuAl₂, and in an earlier test by 38 in VN."}, "notes": ["The spectrum is that of independent particles, without local fields or spin–orbit coupling. The free electrons' damping isn't calculated, but taken as 0.1 eV. The transitions between bands are smeared by 0.1 eV, and their lifetimes, which would smooth peaks and dips, are left out.", "A reflectance is a flat surface's at normal incidence, and the colour is that of its mirror reflection in daylight. They and ε are means over polarisations. The film is free-standing and has that mean ε, and the sunlight is AM1.5G. The sphere is far smaller than the wavelength, and a value for a range is a mean over photon energy.", "The lowest plasmon is taken as the first energy at which ε₁ rises through zero with an ε₂ under 2, or under 5 if that zero is sharp. The strongest peak of energy loss can lie far higher. Over 8 eV ε₁ often grazes zero, so the plasmon can be many eV wide, and another zero could have counted. Its energy hasn't been tested against measurement."], "values": {"unscreened_plasma_energy_of_free_electrons_eV": 2.74, "least_unscreened_plasma_energy_over_polarisations_eV": 1.91, "polarisation_of_plasmon_and_onset": "along c", "lowest_plasmon_eV": 17.55, "interband_onset_eV": null, "reflectance_percent": {"450 nm": 45, "550 nm": 52, "633 nm": 56, "650 nm": 56}, "permittivity_at_633_nm": {"ε1": 1.5, "ε2": 23}, "interband_ε2": {"0.5 eV": 46, "0.75 eV": 21, "1 eV": 23, "1.25 eV": 29, "1.5 eV": 31, "2 eV": 23, "3 eV": 14, "5 eV": 10}, "colour_CIELAB": {"L*": 78, "a*": 2, "b*": 7, "C*": 7}, "sunlight_absorbed_by_an_opaque_piece_percent": 46, "daylight_through_a_10_nm_film_percent": 24, "width_of_hyperbolic_range_eV": 0.0, "absorption_of_a_small_sphere_in_water_um2_per_um3": {"400 to 700 nm": 15, "700 to 1350 nm": 3.8}, "mean_interband_ε2_from_800_to_2500_nm": 27}, "structure": {"cell": {"a": 7.432, "c": 3.778}, "sites": [["Zr", "3f", 0.4129, 0, 0], ["Zr", "3g", 0.7476, 0, 0.5], ["Zn", "1a", 0, 0, 0], ["As", "2d", "1/3", "2/3", 0.5]], "relaxed_in": "r²SCAN", "starting_structure": "a calculated one from the Alexandria database"}, "ground_state": {"method": "r²SCAN", "program": "dft", "energy_above_hull_meV_per_atom": 21, "magnetic_order": "none"}, "notes_on_the_results": {"notes": ["The free electrons' plasma energy is 2.74 eV (1.9 across c and 3.9 along c). The plasmon is given for light polarised along c, where the crystal conducts best. That polarisation's ε₁ first rises through zero at 0.73 eV, but with an ε₂ of 17 that is too damped to count as a plasmon. The lowest zero that is sharp, or has little loss, is the plasmon at 17.55 eV.", "Up to 8 eV, the mean ε₂ of the transitions between bands has a local peak of 31 at 1.6 eV. For light polarised along c, the ε₂ of the transitions between bands is already over 1 at 0.3 eV, the lowest energy that is looked at, so no onset is given. A clear window, in which it stays under 1 just above the plasmon, is looked for only where the plasmon lies under 5 eV.", "At 633 nm, by axis, ε is 4.6 + 24i across c and −4.7 + 23i along c. Depending on the polarisation, it reflects 54% across c and 60% along c, a contrast of 6 points.", "The absorption of a small sphere of it in water has no strong, clear peak between 0.5 and 5 eV, but rises to 51 μm² per μm³ by 5 eV. The sphere's plasmon needs ε₁ near −3.5 and a small ε₂.", "From 4.44 eV to 4.89 eV, ε₁ is negative for one polarisation and positive for another, and that is the widest of several such stretches. But to count as hyperbolic it has to be larger in size than ε₂ in both, and no such range is 0.05 eV wide. Within that stretch it comes nearest at 4.68 eV, where ε is −1.8 + 11i across c and 1.6 + 11i along c."]}, "run_times": {"this_property": ["r²SCAN single point with independent-particle optics (9 atoms, 432 k-points, 141 bands, k·p interpolation between the k-points): 1.8 min on 4 vCPUs (AMD EPYC)."]}}